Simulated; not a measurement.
{"formula": "Sr3Er2UAs6", "space_group": "C2/m", "property": "band gap", "method": {"name": "HSE06, without phonons or spin–orbit coupling, but for the values that name the coupling", "program": "our DFT code", "known_error": "We have no test on a narrow gap among heavy atoms with 4f electrons in the core, and in our tests on 56 compounds of Tl, Pb or Bi, HSE06 without spin–orbit coupling missed the measured gap by 0.5 eV on average, and was usually too wide."}, "notes": ["HSE06's band edges were sought on its k-mesh, at points where the ground state's bands lie at or near their edges, and where its own levels pointed to a narrower gap. So a place that symmetry doesn't fix is usually taken from those bands, and is only rough.", "Real 4f levels can lie within the gap, and absorb light below it.", "Coordinates of k are in the reciprocal axes of the conventional cell.", "The remaining notes are on the crystal's structure and ground state.", "Er is calculated as trivalent, with its 4f electrons held in the core, so their moment and levels are left out. Its PAW file is pslibrary's, regenerated with an added f projector that was set by agreement with VASP.", "The ground state's values with spin–orbit coupling are our DFT code's without it, plus the changes that VASP finds in r²SCAN, since our DFT code can't add it with our PAW files that hold 4f electrons in the core."], "caution": "The crystal's structure or ground state is in some doubt; see the notes after the results.", "structure": {"cell": {"a": 7.233, "b": 12.521, "c": 7.477, "beta": 108.79}, "sites": [["Sr", "2a", 0, 0, 0], ["Sr", "4g", 0, 0.33, 0], ["Er", "4h", 0, 0.1661, 0.5], ["U", "2d", 0, 0.5, 0.5], ["As", "4i", 0.2524, 0, 0.7167], ["As", "8j", 0.2325, 0.3394, 0.7167]], "relaxed_in": "r²SCAN+rVV10", "starting_structure": "a calculated one from the Alexandria database"}, "values": {"band_gap_eV": 1.33, "gap_type": "indirect", "valence_top_at": "near k = (0.41, 0.02, −0.34)", "conduction_bottom_at": "zone-boundary point k = (0, 1, 0)", "least_direct_gap_eV": 1.38, "least_direct_gap_at": "zone-boundary point k = (0.5, 0.5, −0.5)", "band_gap_with_spin_orbit_eV": 1.19, "least_direct_gap_with_spin_orbit_eV": 1.22}, "ground_state": {"method": "r²SCAN+rVV10", "program": "our DFT code", "energy_above_hull_meV_per_atom": 36, "band_gap_eV": 0.72, "band_gap_with_spin_orbit_eV": 0.58, "magnetic_order_without_4f_moments": "none"}, "notes_on_the_results": {"notes": ["The gap with spin–orbit coupling is HSE06's, less the 0.14 eV that the coupling takes from the gap in VASP's r²SCAN on this structure. That is only an estimate, and may be too wide, since VASP's band edges weren't searched for. The least direct gap with it is estimated in the same way. The coupling can't be added in our DFT code, since our PAW files with 4f electrons in the core are only scalar-relativistic.", "The coupling changes the ground state's gap by at most a third, and on average narrows its direct gaps by under a third of the least one, so the bands are taken not to be inverted by it.", "The remaining notes are on the crystal's structure and ground state.", "The ground state's band edges weren't searched for again with spin–orbit coupling, so its gap with that may be too wide."]}, "run_times": {"this_property": ["Our DFT code, HSE06 single point with band energies (12 atoms, 60 k-points, bands at 8 k-points): 6.9 min on 16 vCPUs (Intel Xeon)."]}}